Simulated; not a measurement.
{"formula": "Y3InO6", "space_group": "R-3", "property": "point defect", "of": {"defect": "In on Y's site"}, "method": {"name": "r²SCAN supercell at one k-point, searched from several starting structures in PBEsol, corrected for its size, and set against HSE06's band edges", "program": "VASP 6.6.1, with our DFT code for the band edges and the permittivity, and pydefect 0.10.1 for the correction", "known_error": "This sort of defect wasn't checked systematically, but donors' levels deeper than 0.1 eV were 0.4 eV from measured ones on average, and anion vacancies' 0.6 eV; formation energies were 0.5 eV off for Schottky and Frenkel pairs, nearly all in halides, and a like calculation of neutral oxygen vacancies was 0.8 eV off."}, "notes": ["Charges from +4 to −2 were calculated, in a supercell of 60 atoms whose images lie 9.5 Å apart. There, at one mean-value k-point, away from Γ, VASP relaxed 23 defect structures with PBEsol, and then, with r²SCAN, the best at each charge that the defect held. A relaxation stops, often at its first step in the second functional, once it is predicted to gain under 4 meV more in the first or 8 meV in the second, and that gain is counted. One that runs out of steps may have up to 50 meV left. The size correction (after Kumagai and Oba) uses a static permittivity of 10.5 to 12.1 by axis.", "O₂ is taken as no richer than at 1000 K and 1 bar, and all else is at 0 K.", "An electron that might trap itself beside it wasn't sought. This In has no valence electron left to give once the defect's charge is 0, so at +2 the further holes are on the host's atoms. Only the nearest neighbours are listed, so longer bonds may be left out. HSE06 often makes so wide a gap too narrow, by a few tenths of an eV or, in the widest, by over 2 eV, so levels may lie further from one edge or both than is given, and one just inside the true gap may be missed. The edges' error also passes into the formation energies of charged states, and of those with a shallow or localised carrier.", "The remaining notes are on the crystal's structure and ground state.", "The gap in r²SCAN is typically 20 to 30% too narrow, by our tests."], "caution": "Some of these results are doubtful; see the notes after them.", "structure": {"cell": {"a": 9.52, "c": 11.063}, "sites": [["Y", "18f", 0.0407, 0.2665, 0.2065], ["In", "3a", 0, 0, 0], ["In", "3b", 0, 0, 0.5], ["O", "18f", 0.0267, 0.2136, 0.4028], ["O", "18f", 0.028, 0.1872, 0.8752]], "relaxed_in": "r²SCAN", "starting_structure": "a calculated one from the Alexandria database"}, "values": {"host_band_gap_eV": 5.2, "stable_charges": [0], "further_charges_may_be_stable": true, "transition_levels": [], "formation_energy_with_fermi_level_at_valence_band_top_eV": {"0": 0.39}, "formation_energy_with_fermi_level_in_mid_gap_eV": 0.39, "growth_for_these_energies": {"favours_the_defect": "most", "chemical_potentials_from_elements_at_0_K_eV": {"In": -2.98, "Y": -8.03}, "in_equilibrium_with": ["the phases into which the crystal would decompose, in its place", "solid In₂O₃ from the Materials Project", "solid Y₂O₃ from the Materials Project"]}}, "ground_state": {"method": "r²SCAN", "program": "our DFT code", "energy_above_hull_meV_per_atom": 9, "magnetic_order": "none"}, "notes_on_the_results": {"notes": ["Aligned by the mean electrostatic potential, HSE06's valence-band top lies 0.73 eV below r²SCAN's, and its conduction-band bottom 0.24 eV above r²SCAN's, whose gap is 4.23 eV with the supercell's settings. Unless it is said below, a deep level stays put while those edges move, so its depth changes by that edge's shift.", "The charges' crossing (+2/0) lies 0.33 eV above the valence-band top.", "At a charge of 0, it has 6 O at 2.16 to 2.30 Å, where Y had 6 O at 2.22 to 2.34 Å. At a charge of +2, it has 5 O at 2.09 to 2.16 Å, where Y had 6 O at 2.22 to 2.34 Å (of which 1 O is now 2.77 Å away), and lies 0.5 Å off the site, and one O atom has moved 1.4 Å off its site, and two O have formed a bond of 1.53 Å. At a charge of −2, it has 6 O at 2.35 to 2.80 Å, where Y had 6 O at 2.22 to 2.34 Å. At a charge of +1 the defect has the localised hole. It is shared by two O, which close from 2.91 to 2.68 Å and hold 54% and 22% of its orbital.", "These energies put the crystal 9 meV per atom above its competing phases of other formulas, which is within the functional's error, so it is taken as level with them, which narrows the chemical potentials' range or fixes them.", "The following capture's numbers are only for information, and aren't settled, since the energy of one of its two charges isn't. At a charge of −2 the defect can capture a hole from the valence-band top, which frees 4.49 eV. The atoms then move, by 4.1 amu^½ Å in mass-weighted distance, and give 1.31 eV to phonons, so the emission peaks at 3.18 eV. Of that relaxation, 0.31 eV is the correction for the cell's size, mostly for the ions' polarisation beyond it. The motion and its forces are only those within the cell. By the forces that set off that motion, the phonons' mean energy is 42 meV, and so the Huang–Rhys factor is 31. That makes the band 0.55 eV wide at half its height in the cold, and 0.67 eV at 300 K. The two states' parabolas cross 1.9 eV up, which is the classical barrier to capture without light. Any error in HSE06's gap passes into these energies. This capture is at the level (−1/−2), 4.49 eV above the valence-band top and 0.71 eV below the conduction-band bottom. That isn't among the levels above, since the state at a charge of −1 misses being stable by 0.27 eV where it comes nearest. In that state, with one unpaired electron and 38% of the atoms' spin on one In, it has 6 O at 2.25 to 2.46 Å, where Y had 6 O at 2.22 to 2.34 Å.", "At a charge of −2, but for the move of the conduction-band bottom to HSE06's, electrons are bound hardly more deeply than in the perfect crystal, if at all, and may lie on the host. So that charge isn't counted. A hole traps itself beside it by 0.53 eV, and in the perfect crystal by 0.44 eV, so the defect hardly binds it, and the energy and levels at a charge of +1 aren't counted. Whether a charge more positive than 0 is stable isn't known, since that turns on an energy that this method can't give. Whether a charge more negative than 0 is stable isn't known, since that turns on an energy that this method can't give.", "These numbers aren't settled, and are only for information. With the Fermi level at the valence-band top, the formation energy came out at −0.28 eV at a charge of +2, −0.14 eV at +1, 5.42 eV at −1 and 9.91 eV at −2. A localised carrier's energy is from an orbital of the distorted cell without it, and moves with its band edge from r²SCAN to HSE06. Counted from the valence-band top, the runs put the level (+2/+1) at 0.13 eV, the level (+1/0) at 0.53 eV and the level (0/−2) at 4.76 eV.", "The remaining notes are on the crystal's structure and ground state.", "Learned potentials relaxed some other structures of this formula and put them higher, and DFT didn't calculate them, so one may still be lower."]}, "run_times": {"this_property": ["Our DFT code, r²SCAN single point (20 atoms, 32 k-points): 5 s on 4 vCPUs (AMD EPYC 9R45).", "Our DFT code, HSE06 single point with band energies (20 atoms, 3×3×3 k-mesh, bands at 2 k-points): 82 s on 16 vCPUs (AMD EPYC).", "Our DFT code, r²SCAN single point with band energies (20 atoms, 81 k-points, bands at 4 k-points): 15 s on 4 vCPUs (Intel Xeon Platinum 8259CL).", "Our DFT code, r²SCAN DFPT Γ-point phonons, permittivity and Born charges with their ground state (20 atoms, 32 k-points, further k-points of its own for the field's response): 24 s on 16 vCPUs (AMD EPYC).", "pydefect, finite-size charge corrections, 31 runs: 2 to 3 s each on 4 vCPUs, summing to 67 s.", "Its runs, timed or not, include those on the perfect crystal, and any on an element, but not those behind its hull of competing phases."]}}